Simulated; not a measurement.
{"formula": "MnAlGe", "space_group": "P4/nmm", "property": "a calculation that gave no result", "of": {"calculation": "a search for hops in a learned potential", "settings": {"ion": "Mn", "by": "vacancy"}}, "method": {"name": "a search for hops in a learned potential, for the crystal as relaxed in r²SCAN", "program": "UPET 0.3.1, and the DFT code"}, "notes": ["The remaining notes are on the crystal's structure and ground state.", "r²SCAN can give a metal moments that are too large, or that the real one lacks, and can choose the wrong order."], "structure": {"origin_choice": 2, "cell": {"a": 3.859, "c": 5.981}, "sites": [["Mn", "2a", 0.75, 0.25, 0], ["Al", "2c", 0.25, 0.25, 0.2997], ["Ge", "2c", 0.25, 0.25, 0.7182]], "relaxed_in": "r²SCAN", "starting_structure": "a measured one from the Crystallography Open Database"}, "ground_state": {"method": "r²SCAN", "program": "dft", "energy_above_hull_meV_per_atom": 20, "magnetic_order": "ferromagnetic"}, "notes_on_the_results": {"notes": ["No barrier is given for Mn by vacancies in all three directions, since the lowest path that was found between Mn's own sites needs a hop of 5.98 Å, while Ge's lie 2.56 Å from them, so that a cycle of jumps through those, which isn't tried, may be lower. So DFT had no sound path to calculate. The search ran in the learned potential PET-OMat, in a supercell of 48 atoms that repeats every 9.8 Å, with the crystal's lattice held. The vacancy and its saddles were then relaxed again in a cell of 288 atoms (16.2 Å), whose energies are given. Energies are counted from the vacancy's lowest form. The hops are one of 2.73 Å along ⟨110⟩, with its saddle at 1.72 eV; one of 5.98 Å along c, at 3.46 eV; one of 3.86 Å along a, at 3.71 eV. As the potential relaxes them, without DFT, the hops that it followed to a saddle cross the crystal in all three directions at 3.46 eV, which fails a check and may be far off. That figure doesn't count as a value. Every barrier, place, length and energy here, but the perfect crystal's, comes from structures that the learned potential relaxed and DFT didn't. For such a defect a potential can be much farther from DFT than for a simple ion in a salt. In the supercell the potential has 1.67 eV for the saddle that limits its own easiest path, and on the same structures, with no atom moved, a second potential, MACE-MPA-0, has 1.33 eV."]}, "run_times": {"this_calculation": ["The learned potential PET-OMat, relaxations and nudged elastic bands for a vacancy's hops, then single points of the smaller cell in MACE-MPA-0 (47 atoms, at least 3 paths, minima and saddles relaxed again with 287 atoms): 3.5 min on 16 vCPUs (AMD EPYC)."]}}